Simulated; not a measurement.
{"formula": "EuAl2Si2O8", "space_group": "P-3", "property": "magnetocrystalline anisotropy and orbital moments", "method": {"name": "r²SCAN with spin–orbit coupling, in the projected form, by second variation, and then self-consistently", "program": "dft", "known_error": "On insulators of Gd and Eu in our tests, the results that passed our checks missed the measured anisotropy by up to 0.4 meV for each such atom. r²SCAN has no unique form for spins that can tilt. On 60 random magnets with small cells, in the DFT code but with older PAW data and coarser k-meshes, the spin–orbit part in its multicollinear form, which we trust less, differed from the projected form's by a median of 21%, and had the other sign for 6."}, "notes": ["These values belong to the calculated collinear order, which may well not be the real one, and another order would have others.", "A half-filled f shell has next to no orbital moment, so its own anisotropy is small. In our tests on gadolinium and on compounds of it and of europium, the results that passed our checks missed the measured anisotropy by up to 0.4 meV for each such atom in insulators, in r²SCAN, and by up to 1.8 in metals, in PBEsol. Semilocal functionals put europium's filled f levels too high, so where they come near the Fermi level the miss can be larger. In our tests on its compounds they mostly came so near that no result passed them.", "The anisotropy is for 0 K, and includes the dipolar energy. We haven't tested the orbital moments against measurements.", "The remaining notes are on the crystal's structure and ground state.", "r²SCAN can make the volume of a compound of divalent Eu 5% too small.", "r²SCAN puts europium's filled 4f states too high, so the real gap may be much wider than r²SCAN's.", "r²SCAN can choose the wrong magnetic order, or give one to a crystal that really has none."], "caution": "Some of these results are doubtful; see the notes after them.", "values": {"anisotropy_constant_MJ_per_m3": -0.06, "anisotropy_energy_meV_per_magnetic_atom": -0.066, "easy_plane_at_right_angles_to": "c", "direction_is_clear_of_the_known_error": false, "spin_magnetisation_T": 0.46, "orbital_moments_μB": {"spins along c": {"Eu": 0.006}, "spins along a": {"Eu": 0.006}}}, "structure": {"cell": {"a": 5.198, "c": 7.601}, "sites": [["Eu", "1a", 0, 0, 0], ["Al", "2d", "1/3", "2/3", 0.2889], ["Si", "2d", "1/3", "2/3", 0.7215], ["O", "2d", "1/3", "2/3", 0.5129], ["O", "6g", 0.0124, 0.4105, 0.799]], "relaxed_in": "r²SCAN", "starting_structure": "a calculated one, made by putting other elements into a structure from the Materials Project or the Crystallography Open Database and relaxing it with the learned potential PET-OMat"}, "ground_state": {"method": "r²SCAN", "program": "dft", "energy_above_hull_meV_per_atom": 0, "magnetic_order": "ferromagnetic", "kind_of_order_is_decided_in_this_method": false}, "notes_on_the_results": {"notes": ["Spin–orbit coupling is added to the collinear state by second variation, and then self-consistently. In r²SCAN the spin moments within atomic spheres are Eu 6.83 μB. Without spin–orbit coupling, and on a rough k-mesh, the gap is about 0.7 eV. With the coupling, the narrowest in the self-consistent runs is 0.40 eV.", "The spins come out lying in the plane at right angles to c. Along c they cost 0.066 meV per magnetic atom more, so K = −0.060 MJ/m³. K is less than semilocal functionals can miss by for half-filled f shells, so which direction is easier isn't settled.", "In meV per magnetic atom, the energy along a less that along c is made of −0.004 from spin–orbit coupling in second variation, +0.000 from making it self-consistent and −0.062 from the dipolar fields between the atoms (without a sample's shape). Half the change in each element's spin–orbit energy is Eu −0.001, Al +0.000, Si −0.001, O −0.001. That splits what two elements cause together equally between them, and would add up to the first part if second order were exact.", "Orbital moments are means over a site's atoms, projected on orthogonalised (Löwdin) atomic orbitals, in second variation, and positive where parallel to the atom's spin.", "The anisotropy field 2|K|/M would be 0.326 T, but no field, magnetic hardness or energy product is given as a value, since K's sign isn't settled.", "The dipolar part is summed over the spin density of the run without spin–orbit coupling. It leaves out each atom's field on itself, taking an atom to be all the points that lie nearest to it.", "In its projected form, r²SCAN sees the spin density only along the direction that is being tested, so a tilt of the spins away from that direction has no exchange field.", "The finest k-mesh has 648 points, with a smearing of 0.05 eV. The directions are compared by their free energies at that smearing. The PAW data and the cutoff, of 594 eV, are the defaults of the DFT code.", "The remaining notes are on the crystal's structure and ground state.", "The magnetic order is undecided, since the lowest states are too close to rank with confidence.", "The gap depends on the order: in r²SCAN and on the same k-points, another state, with opposed spins and no net moment, has a gap that is 0.07 eV wider."]}, "run_times": {"this_property": ["r²SCAN single point (13 atoms, 81 k-points, spin-polarised): 10 s on 8 vCPUs (Intel Xeon).", "NumPy and SciPy, dipolar sum over the spin density: 7 s on 8 vCPUs (Intel Xeon).", "r²SCAN single point with force-theorem magnetic anisotropy, continued from the converged state (13 atoms, 81 k-points, 648-point k-mesh for the non-self-consistent bands, spin-polarised): 53 s on 8 vCPUs (Intel Xeon).", "r²SCAN+SOC single point, 2 runs (13 atoms, 648 k-points, non-collinear): 80 s to 4.3 min each on 8 vCPUs (Intel Xeon).", "Together these used 55 vCPU-minutes."]}}